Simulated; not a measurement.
{"formula": "Cu3VTe3S", "space_group": "R3m", "property": "point defect", "of": {"defect": "Cu vacancy"}, "method": {"name": "r²SCAN supercell at one k-point, searched from several starting structures in PBEsol, corrected for its size, and set against HSE06's band edges", "program": "VASP 6.6.1, with our DFT code for the band edges and the permittivity, and pydefect 0.10.1 for the correction"}, "notes": ["Charges from +1 to −1 were calculated, in a supercell of 48 atoms whose images lie 9.9 Å apart. There, at one mean-value k-point, away from Γ, VASP relaxed six defect structures with PBEsol, and then, with r²SCAN, the best at each charge that the defect held. A relaxation stops, often at its first step in the second functional, once it is predicted to gain under 4 meV more in the first or 8 meV in the second, and that gain is counted. One that runs out of steps may have up to 50 meV left. The size correction (after Kumagai and Oba) uses a static permittivity of 9.6 to 10.3 by axis.", "The remaining notes are on the crystal's structure and ground state.", "r²SCAN puts Cu's and Ag's filled d levels too high, so such a compound's gap is typically 0.6 to 1.1 eV too narrow, and can close."], "caution": "Some of these results are doubtful; see the notes after them.", "values": {"host_band_gap_eV": 1.05, "stable_charges": [0, -1], "transition_levels": [{"charges": "0/-1", "above_valence_band_eV": 0.06, "below_conduction_band_eV": 0.99, "kind": "shallow acceptor"}], "formation_energy_with_fermi_level_at_valence_band_top_eV": {"0": 1.06, "-1": 1.12}, "formation_energy_with_fermi_level_in_mid_gap_eV": 0.59, "growth_for_these_energies": {"favours_the_defect": "most", "chemical_potentials_from_elements_at_0_K_eV": {"Cu": -0.06}, "in_equilibrium_with": ["solid Cu₃VTe₄ from the Materials Project", "solid Cu₃VTeS₃ from our own calculations", "solid CuTe from our own calculations", "solid V₃S₄ from the Materials Project"]}, "opposite_growth": {"chemical_potentials_from_elements_at_0_K_eV": {"Cu": -0.05}, "in_equilibrium_with": ["solid Cu₃VTe₄ from the Materials Project", "solid Cu₃VTeS₃ from our own calculations", "solid V₃S₄ from the Materials Project", "solid Cu₇Te₄ from OQMD"], "adds_to_formation_energy_eV": 0.01}}, "structure": {"cell": {"a": 8.055, "c": 10.308}, "sites": [["Cu", "9b", 0.1599, 0.8401, 0], ["V", "3a", 0, 0, 0.1677], ["Te", "9b", 0.1727, 0.8273, 0.2496], ["S", "3a", 0, 0, 0.9538]], "relaxed_in": "r²SCAN", "starting_structure": "a calculated one, made by putting other elements into a structure from the Materials Project or the Crystallography Open Database and relaxing it with the learned potential PET-OMat"}, "ground_state": {"method": "r²SCAN", "program": "our DFT code", "energy_above_hull_meV_per_atom": 3, "magnetic_order": "none"}, "notes_on_the_results": {"notes": ["Aligned by the mean electrostatic potential, HSE06's valence-band top lies 0.32 eV below r²SCAN's, and its conduction-band bottom 0.13 eV above r²SCAN's, whose gap is 0.60 eV with the supercell's settings. These values leave out spin–orbit coupling, which narrows the ground state's gap by 0.04 eV. Unless it is said below, a deep level stays put while those edges move, so its depth changes by that edge's shift.", "The level (0/−1) is shallow: no deeper state of its hole was found by a search that began in PBEsol, and a hydrogen-like model with a calculated band mass of 0.41 free-electron masses binds it by roughly 0.055 eV.", "At a charge of −1, its nearest S (at first 2.28 Å away) moves about 0.05 Å outwards, and its 3 nearest Te (at first 2.57 Å away) move about 0.1 Å inwards.", "These energies put the crystal 3 meV per atom above its competing phases of other formulas, which is within the functional's error, so it is taken as level with them, which narrows the chemical potentials' range or fixes them.", "With the Fermi level at the valence-band top, the formation energy is 1.52 eV at a charge of +1. By these runs that charge is never stable, and in a larger cell the defect may not keep it."], "on_the_method": {"known_error": "This sort of defect wasn't checked systematically, but donors' levels deeper than 0.1 eV were 0.4 eV from measured ones on average, and anion vacancies' 0.6 eV; formation energies were 0.5 eV off for Schottky and Frenkel pairs, nearly all in halides, and a like calculation of neutral oxygen vacancies was 0.8 eV off."}}, "run_times": {"this_property": ["Our DFT code, HSE06 single point with band energies (8 atoms, 108 k-points, bands at 5 k-points): 1.9 min on 16 vCPUs (Intel Xeon).", "Our DFT code, HSE06 single point (8 atoms, 108 k-points): 52 s on 16 vCPUs (Intel Xeon).", "Our DFT code, r²SCAN single point with band energies (8 atoms, 108 k-points, bands at 4 k-points): 13 s on 4 vCPUs (Intel Xeon).", "Our DFT code, r²SCAN DFPT Γ-point phonons, permittivity and Born charges with their ground state (8 atoms, 112 k-points, 250-point k-mesh for the density and further k-points of its own for the field's response): 66 s on 16 vCPUs (AMD EPYC).", "pydefect, finite-size charge corrections, 6 runs: 2 to 4 s each on 4 vCPUs, summing to 19 s.", "Its runs, timed or not, include those on the perfect crystal, and any on an element, but not those behind its hull of competing phases."]}}